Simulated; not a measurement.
{"formula": "La4OsPtBr2", "space_group": "P2/m", "property": "orbital make-up of the electronic states", "method": {"name": "r²SCAN+rVV10, with Löwdin's projections of the states", "program": "our DFT code", "known_error": "In our tests on 61 crystals, our DFT code and VASP agreed within 0.05 eV on a centre and 1 point on a share nine times in ten, but another choice of orbitals often changes a share by 10 to 60% of itself, and typically moves a centre by 0.1 eV, or by 0.3 for an early metal's d and 0.7 for a metal's p."}, "notes": ["Our DFT code projects the states on free atoms' orbitals, made orthogonal by Löwdin's method, and our own script averages over energy, so counts and shares are approximate.", "A shell's centre is the mean energy of the middle 80% of its filled states, over all its element's atoms, and its marks are the means around their 10% and 90% points. Its count includes its share of the bonds, so a formally empty shell has one too.", "Energies are from the Fermi level, and states are counted down to −12 eV, or −17 for La 5d and Br 4p. A shell may have gaps between its marks, so its centre is a mean and needn't be a level. Weight in a distant band can pull a mark far out, and the centre too.", "Densities of states are of both spins, and are converged to about 5%, except beside narrow peaks and in dips. Those at the Fermi level are averaged over about 0.1 eV, so beside a steep edge they take in its tail.", "The rest of the states lies in shells that aren't named, such as most elements' outer s, or in no orbital, as between the atoms. Most metals' empty p shells aren't projected on, so their neighbours' counts and shares take in part of that weight.", "The d shell of La is wide enough to take in part of the neighbours' states, so its weight in the filled states and at the Fermi level can be too high.", "The f shell of La is empty in the free atom, so its count is mixed in from other states, and its weight in the filled states and at the Fermi level depends much on the projection.", "These states are calculated without spin–orbit coupling, which would split Br 4p, Os 5d and Pt 5d."], "values": {"filled_shells": {"La 5d": {"electrons_per_atom": 2.0, "centre_eV": -2.42, "lower_mark_eV": -5.4, "upper_mark_eV": -0.4}, "La 4f": {"electrons_per_atom": 0.2, "centre_eV": -2.31, "lower_mark_eV": -4.3, "upper_mark_eV": -0.5}, "Os 5d": {"electrons_per_atom": 7.1, "centre_eV": -2.05, "lower_mark_eV": -2.7, "upper_mark_eV": -1.5}, "Pt 5d": {"electrons_per_atom": 8.8, "centre_eV": -3.9, "lower_mark_eV": -4.3, "upper_mark_eV": -3.4}, "Br 4p": {"electrons_per_atom": 5.4, "centre_eV": -5.69, "lower_mark_eV": -6.2, "upper_mark_eV": -4.8}}, "states_at_the_fermi_level_per_eV_per_atom": 0.32, "mean_states_per_eV_per_atom_in_ranges_from_the_fermi_level": {"−1.5 to 0 eV": 0.38, "−0.3 to 0 eV": 0.32, "0 to 0.3 eV": 0.48, "0 to 1.5 eV": 0.81}, "shares_at_the_fermi_level_percent": {"La 5d": 65, "La 4f": 7, "Os 5d": 2, "Br 4p": 1, "Pt 5d": 1, "the rest": 23}, "states_at_the_fermi_level_per_eV_per_atom_of_its_element": {"La 5d": 0.41, "La 4f": 0.044, "Os 5d": 0.058, "Pt 5d": 0.03, "Br 4p": 0.019}}, "structure": {"cell": {"a": 7.255, "b": 4.197, "c": 8.16, "beta": 107.24}, "sites": [["La", "2m", 0.2555, 0, 0.8015], ["La", "2n", 0.2239, 0.5, 0.2005], ["Os", "1a", 0, 0, 0], ["Pt", "1e", 0.5, 0.5, 0], ["Br", "1f", 0, 0.5, 0.5], ["Br", "1g", 0.5, 0, 0.5]], "relaxed_in": "r²SCAN+rVV10", "starting_structure": "a calculated one from the Alexandria database"}, "ground_state": {"method": "r²SCAN+rVV10", "program": "our DFT code", "energy_above_hull_meV_per_atom": 0, "magnetic_order": "none"}, "notes_on_the_results": {"notes": ["Within 1.5 eV of the Fermi level the density of states, per eV and atom and averaged over about 0.1 eV, is highest (1.51) at +1.05 eV. It stays above half of that from +0.88 to +1.23 eV. Within 1.5 eV of the Fermi level it is lowest (0.14) at −1.25 eV."]}, "run_times": {"this_property": ["Our DFT code, r²SCAN+rVV10 single point with density of states (8 atoms, 225 k-points, 1,440-point k-mesh for the density of states): 47 s on 16 vCPUs (Intel Xeon)."]}}